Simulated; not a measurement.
{"molecule": "Ir(C5Me5)", "what": "The cross section and rate for the ionisation of (pentamethylcyclopentadienyl)iridium by electrons, with its polarisability, in the gas", "formula": "C10H15Ir", "ligands": {"C5Me5": "pentamethylcyclopentadienyl"}, "about": "Each species is calculated as one molecule in vacuum, in its lowest form found. Molecules are chosen to fill series, and some have never been made.", "series": ["The ions of M(C5Me5), in the gas", "The ions of IrX, in the gas", "The ions of Ir(C5Me5)(C2H4)ₙ, in the gas", "The ions of Ir(C5Me5)(CO)ₙ, in the gas"], "method": {"structure": "The lowest form found of the neutral, a triplet, from starts that the learned potential OrbMol-v2 proposed. It was relaxed in ωB97X-D3(BJ), in PySCF.", "cross_section": "The binary-encounter-Bethe (BEB) model of Kim and Rudd (Phys. Rev. A 50, 3954), a formula with no fitted constant, on the binding and kinetic energies of Hartree–Fock orbitals from PySCF 2.15.1. Those are in def2-TZVP. The level with the largest share (90%) of the orbital that ωB97X-D3(BJ)'s ion lacks is moved to ωB97M-V's vertical ionisation energy, as is any that lies above that, and the others keep Hartree–Fock's energies, which are often too deep. The rates depend strongly on those levels, so they're rougher than the peak. It's the total over all the ions that a collision gives, but leaves out excitation followed by autoionisation. Orbitals of like energies are listed together. Atoms beyond Ne have that basis uncontracted, and SBKJC core potentials, after Huo and Kim (Chem. Phys. Lett. 319, 576). Ionisation from those cores is left out.", "on_G₀W₀'s_levels": "The same sum, on ωB97X-D3(BJ)'s orbitals in that basis, with their binding energies from PySCF's G₀W₀ (density-fitted, by analytic continuation), and with no level moved. Each estimates a band of the photoelectron spectrum, without spin–orbit coupling, though beyond about 20 eV a real band often breaks up into satellites. Levels that DFT puts deeper than 40 eV only keep DFT's energies, and are marked so. A level's make-up is Löwdin's, in the free atoms' orbitals. Each spin has levels of its own, which only roughly stand for the ion's multiplets.", "dipole_and_polarisability": "ωB97M-V without its VV10 term, in PySCF, with all electrons in x2c-TZVPPall and diffuse functions. The polarisability is the electronic part alone, from the dipole in small static fields."}, "checks_against_measurements": ["On 1 measured peak cross section of a transition metal's compound, BEB on Hartree–Fock's levels is off by 0.30 Å² (2.0%), but that is too few to judge. BEB on G₀W₀'s levels is off by 9.7%.", "The rates, and the cross sections away from the peak, aren't checked.", "On 23 measured first photoelectron bands of transition metals' compounds (mostly closed shells), G₀W₀ is off by a mean of 0.25 eV (2.6%) and at most 0.7 eV, which passes the limit of 5% that was set beforehand. Their deeper levels aren't checked.", "On 16 measured polarisabilities (of hydrides, halides, three metallocenes and OsO4), ωB97M-V is off by a mean of 0.31 Å³ (3.6%), which passes the limit of 6% that was set beforehand, as do its trends. It had no case like this one, so this counts as unchecked."], "doubts": ["Some of these results are doubtful; see the notes after them."], "vertical_ionisation_energy_eV": {"ωB97M-V": 5.78, "PBE0-D3(BJ)": 5.75, "r²SCAN-D4": 5.78, "B2GP-PLYP-D3(BJ)": 5.7}, "Hartree–Fock_orbitals_[binding_eV,kinetic_eV,electrons]": [[6.4, 21.6, 1], [6.8, 39.0, 1, "moved to the ionisation energy"], [8.8, 46.3, 2], [9.6, 47.8, 2], [9.6, 51.5, 1], [10.1, 46.4, 1], [10.2, 55.5, 1], [10.7, 52.7, 2], [11.8, 49.3, 1], [13.0, 31.5, 1], [13.1, 37.4, 4], [13.3, 32.2, 1], [14.3, 29.0, 1], [14.4, 35.4, 4], [14.7, 37.8, 1], [15.0, 27.4, 8], [15.8, 25.6, 4], [16.1, 30.3, 4], [16.8, 23.9, 2], [17.4, 32.4, 2], [19.2, 34.6, 4], [23.3, 40.0, 4], [26.4, 35.7, 6], [28.6, 37.7, 4], [32.4, 37.9, 2], [64.2, 60.3, 3], [66.2, 60.0, 2], [67.4, 59.6, 1], [112.8, 45.6, 2], [305.8, 435.9, 20]], "BEB_cross_section_Å²": {"8 eV": 0.856, "10 eV": 1.91, "12 eV": 3.46, "15 eV": 6.08, "20 eV": 12.4, "30 eV": 21.5, "50 eV": 29.0, "70 eV": 30.4, "100 eV": 29.5, "200 eV": 23.3, "500 eV": 13.7, "1000 eV": 8.29}, "its_peak": {"eV": 72, "Å²": 30.4}, "BEB_rate_coefficient_for_Maxwellian_electrons_m³_per_s": {"kT = 2 eV": {"value": 2.5e-15, "with_the_methods'_highest_and_lowest_ionisation_energies": [2.5e-15, 2.5e-15]}, "kT = 3 eV": {"value": 1.2e-14, "with_the_methods'_highest_and_lowest_ionisation_energies": [1.2e-14, 1.2e-14]}, "kT = 5 eV": {"value": 5.3e-14, "with_the_methods'_highest_and_lowest_ionisation_energies": [5.3e-14, 5.4e-14]}, "kT = 10 eV": {"value": 2.3e-13, "with_the_methods'_highest_and_lowest_ionisation_energies": [2.3e-13, 2.3e-13]}}, "on_G₀W₀'s_levels": {"G₀W₀_levels_[binding_eV,kinetic_eV,electrons,make-up]": [[5.8, 43.3, 1, "53% C 2p, 36% Ir 5d"], [6.0, 30.4, 1, "39% Ir 6s, 32% C 2p"], [6.9, 54.0, 1, "89% Ir 5d"], [7.2, 51.5, 1, "82% Ir 5d"], [7.5, 53.9, 2, "87% Ir 5d"], [7.9, 53.7, 1, "89% Ir 5d"], [8.1, 54.3, 1, "86% Ir 5d"], [9.0, 40.5, 2, "60% C 2p, 28% Ir 5d"], [9.6, 44.5, 1, "49% C 2p, 40% Ir 5d"], [9.8, 46.2, 1, "45% C 2p, 44% Ir 5d"], [11.8, 30.6, 1, "70% C 2p, 23% H 1s"], [11.8, 38.7, 4, "79% C 2p"], [12.1, 30.3, 1, "65% C 2p, 25% H 1s"], [13.0, 38.3, 4, "79% C 2p"], [13.3, 29.9, 2, "60% C 2p, 38% H 1s"], [14.0, 27.8, 8, "61% C 2p, 35% H 1s"], [14.6, 26.4, 4, "65% C 2p, 28% H 1s"], [14.7, 31.3, 4, "66% C 2p, 24% H 1s"], [15.2, 25.3, 2, "76% C 2p"], [15.6, 31.8, 2, "70% C 2p"], [17.0, 34.6, 4, "69% C 2p"], [20.2, 41.1, 4, "41% C 2s, 33% C 2p"], [22.9, 36.0, 4, "46% C 2s, 27% H 1s"], [23.0, 37.8, 2, "53% C 2s, 28% H 1s"], [24.4, 38.3, 4, "60% C 2s, 23% C 2p"], [27.1, 38.4, 2, "68% C 2s, 22% C 2p"], [57.9, 60.5, 5, "99% Ir 5p", "DFT's"], [59.3, 60.1, 1, "98% Ir 5p", "DFT's"], [101.2, 46.7, 2, "98% Ir 5s", "DFT's"], [279.8, 435.5, 20, "99% C 1s", "DFT's"]], "BEB_cross_section_Å²": {"8 eV": 1.19, "10 eV": 3.23, "12 eV": 5.39, "15 eV": 9.41, "20 eV": 17.3, "30 eV": 27.8, "50 eV": 35.7, "70 eV": 36.8, "100 eV": 35.3, "200 eV": 27.5, "500 eV": 15.9, "1000 eV": 9.59}, "its_peak": {"eV": 68, "Å²": 36.8}, "BEB_rate_coefficient_for_Maxwellian_electrons_m³_per_s": {"kT = 2 eV": 3.8e-15, "kT = 3 eV": 1.7e-14, "kT = 5 eV": 7.6e-14, "kT = 10 eV": 3.1e-13}, "agreement": "Its first level, at 5.77 eV, is 1% below ωB97M-V's vertical ionisation energy without its spin–orbit shift. Its peak is 21% above that on Hartree–Fock's levels, and its rate at kT = 3 eV is 50% above theirs."}, "in_ωB97M-V": {"dipole_moment_D": 2.17, "mean_polarisability_Å³": 26.4}, "atoms_in_ωB97X-D3(BJ)_Å": "Ir 0.000 0.000 0.000; C 0.434 -1.337 3.127; C 0.748 -0.223 2.172; C -0.008 0.990 2.041; C -1.187 1.393 2.877; C 0.591 1.767 0.989; C 0.232 3.171 0.603; C 1.757 1.021 0.495; C 2.781 1.547 -0.466; C 1.856 -0.198 1.266; C 2.950 -1.219 1.164; H 0.917 -1.165 4.105; H 0.790 -2.304 2.745; H -0.649 -1.421 3.302; H -1.787 0.521 3.174; H -0.864 1.905 3.800; H -1.848 2.079 2.328; H 0.785 3.899 1.222; H 0.475 3.366 -0.450; H -0.843 3.357 0.737; H 3.285 0.727 -0.997; H 3.549 2.134 0.068; H 2.317 2.198 -1.219; H 2.581 -2.228 1.397; H 3.375 -1.247 0.151; H 3.771 -0.993 1.868", "notes_on_the_results": {"doubts": ["The methods disagree on the spin of Ir(C5Me5): the singlet is lower in B2GP-PLYP-D3(BJ), by up to 0.15 eV. The relaxed Ir(C5Me5) is taken as the triplet in every method."]}, "run_times": ["ωB97X-D3(BJ) relaxations of a neutral species, with its vibrations, and its single points in four functionals and with spin–orbit coupling, and its ions at that structure, its Hartree–Fock orbitals and its dipole in small fields, in PySCF (26 atoms): 3,045 s on 16 vCPUs (AMD EPYC).", "ωB97X-D3(BJ) single points of a neutral and its cation, with the neutral's Hartree–Fock orbitals and G0W0 levels, in PySCF (26 atoms): 823 s on 16 vCPUs (Intel Xeon)."]}